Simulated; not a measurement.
{"step": "C2H4* → CH2CH* + H*", "face": "TaSi₂(10-12)", "about": "Part of a network of reactions for the thermal atomic layer deposition of TaSi2 on itself. The slab was cut from the crystal at rev-vdW-DF2's lattice (a = 4.800, c = 6.586 Å), and is 7.6 Å thick, with its lowest 52% of atoms held and Si outermost. In rev-vdW-DF2 it had the lowest surface energy of 24 endings of 6 low-index faces that aren't polar, each in its smallest cell, at chemical potentials midway between those of the film's equilibria with its two neighbouring solids. In rev-vdW-DF2's tests of this slab with Cl, CO and an adatom, a finer k-mesh than the energies' moved an energy of adsorption by up to 0.009 eV (0.6%), a wider cell (where the site was the same) by 0.01 eV (0.7%), and more held layers by 0.06 eV (3.8%), where the percentages are of those energies' mean size.", "method": "Plane-wave PAW DFT in our DFT code. rev-vdW-DF2 made the structures and vibrations, from starts that learned potentials proposed, and r²SCAN+rVV10, optB88-vdW and RPBE are single points on those structures. optB88-vdW is close kin to rev-vdW-DF2, so their agreement shows little, and RPBE has no dispersion, so it binds large fragments too weakly. A star marks what is adsorbed. Each fragment is alone in its cell on a clean face, where a film that grows is crowded and rough. Energies are electronic, with no zero-point energy unless they say so. The slab is Ta27Si60, with its lowest 45 atoms held, in a cell of 1.53 nm² by 22.5 Å, with a dipole correction. Its k-mesh is 2×2 shifted for structures and 3×3 shifted for energies, which are extrapolated from a Gaussian smearing of 0.2 eV. Each energy had a search for lower electronic states. rev-vdW-DF2's also tested for a magnet, and the other methods have spin only where it found one. Wavenumbers are with the slab held still, so by the reduced mass the stretch of a bond to one of its atoms is too low, by up to about half where that atom is much the lighter. Reactants and products are each at their lowest found, and apart, from runs that aren't among those timed here. Free molecules and solids were relaxed in rev-vdW-DF2 too, in cells and meshes of their own, and each method has one cutoff for them and the slab. Atoms count as bonded within 1.22 times the sum of their covalent radii plus 0.1 Å, and hollows of different stacking aren't told apart.", "search": "The learned potential PET-MAD began 18 scans and 40 guesses with the bonds half made, and refined the lowest, which it also tried at 24 other places. Another learned potential climbed from 32 copies of the lowest tops. DFT tried 3 of the lowest paths, and a lower one may exist. Moves between sites and conformers are taken to be faster than the step. One calculator jumped between all these structures, which is the likely cause of any warning on its trajectory's energy.", "known_errors": ["Against 15 barriers of small molecules on Ru, Rh, Ir and NiAl, derived from measurements (three are those of functionals that match molecular beams, one of them RPBE), the mean absolute error was 0.41 eV (46% of the mean size) in rev-vdW-DF2, 0.50 (55%) in r²SCAN+rVV10, 0.35 (39%) in optB88-vdW and 0.16 (18%) in RPBE. On average rev-vdW-DF2 put the 7 from the gas 0.56 eV (77%) too low, the 5 splittings on the surface 0.29 eV (31%) too low and the 3 recombinations 0.28 eV (22%) too high. In rev-vdW-DF2, 29 differences between them of over 0.2 eV (0.87 on average) were 58% off, and 86% had the right sign. So rev-vdW-DF2 missed our pass mark (0.2 eV and 25%, with differences under 50% off and 85% right in sign). RPBE met it. Trends between faces are barely tested. No measured case had a halogen, a precursor or a large ligand, or was on Mo or a silicide.", "A random 162 steps were searched again on PET-MAD alone, about three times as hard and from another seed. In rev-vdW-DF2 its top was over 0.1 eV lower (about 14% of a typical barrier) in 24, and that much higher in 11. Only 10 of the lower ones were converged saddles that lead to the products, and those were at most 0.5 eV lower.", "As a test of the program alone, VASP made r²SCAN+rVV10 single points on the same structures for 1099 steps of smaller fragments without spin. Its barriers differed from our DFT code's by a mean 0.004 eV (0.6% of their mean size), and by at most 0.03."], "outcome": "The top is a saddle that was converged on DFT's forces, with a negative curvature along its mode. DFT relaxations from its two sides gave the structures before and after it. Those could stop at 0.05 eV/Å, so either may be a shelf and no true minimum.", "top_above_the_reactants_eV": {"rev-vdW-DF2": 0.71, "r²SCAN+rVV10": 0.82, "optB88-vdW": 0.74, "RPBE": 0.77, "range": "0.11 eV, 14% of their mean size (0.11 eV without RPBE)"}, "top_above_the_free_molecule_eV": {"rev-vdW-DF2": -0.35, "r²SCAN+rVV10": -0.46, "optB88-vdW": -0.26, "RPBE": 0.4, "range": "0.86 eV, 234% of their mean size (0.20 eV without RPBE)", "signs": "differ, but only by RPBE's"}, "reaction_energy_eV": {"rev-vdW-DF2": -0.1, "r²SCAN+rVV10": -0.19, "optB88-vdW": -0.03, "RPBE": -0.03, "range": "0.16 eV, of values near zero (0.16 eV without RPBE)", "signs": "too near zero to tell"}, "rates": {"about": "By transition-state theory, at kT/h over the highest in free energy of the top and the two sides, with no tunnelling, diffusion or count of equivalent paths. Where two fragments meet, a constant is per site, and is to be multiplied by both coverages. The adsorbate's atoms vibrate harmonically on a rigid slab, with imaginary modes and those under 50 cm⁻¹ raised to that, which understates the entropy of what is loosely bound.", "°C": [200, 300, 400], "forward": {"rev-vdW-DF2_zero_point_change_to_the_top_eV": -0.14, "rev-vdW-DF2_prefactor_over_the_top_at_300_°C_per_s": "8.7e+12", "log10_rate_constant_per_s": {"rev-vdW-DF2": [6.8, 8.0, 8.8], "r²SCAN+rVV10": [5.6, 7.0, 7.9], "optB88-vdW": [6.5, 7.7, 8.5], "RPBE": [6.2, 7.5, 8.4], "range": [1.2, 1.0, 0.9], "range_without_RPBE": [1.2, 1.0, 0.9]}}, "backward": {"rev-vdW-DF2_zero_point_change_to_the_top_eV": -0.03, "rev-vdW-DF2_prefactor_over_the_top_at_300_°C_per_s": "7.2e+12", "log10_rate_constant_per_s": {"rev-vdW-DF2": [4.5, 6.0, 7.0], "r²SCAN+rVV10": [2.4, 4.3, 5.6], "optB88-vdW": [4.9, 6.3, 7.3], "RPBE": [4.7, 6.2, 7.2], "range": [2.5, 2.0, 1.7], "range_without_RPBE": [2.5, 2.0, 1.7]}}, "from_the_gas": {"about": "Of an ideal gas that is trapped at every collision, and then either leaves or takes this step, on 15 sites a nm².", "collisions_per_site_and_s_at_10_Pa": [15000.0, 14000.0, 13000.0], "log10_chance_per_collision": {"rev-vdW-DF2": [-0.2, -0.5, -0.9], "r²SCAN+rVV10": [0.0, -0.1, -0.3], "optB88-vdW": [-0.7, -1.2, -1.5], "RPBE": [-7.6, -7.0, -6.5], "range": [7.6, 6.9, 6.2], "range_without_RPBE": [0.7, 1.1, 1.2]}}}, "in_rev-vdW-DF2": {"apart": {"C2H4*": "C to 1 Si; C to 1 Si and 1 Ta; H to 1 Ta", "CH2CH*": "C to 1 Si and 1 Ta (×2)", "H*": "H to 1 Si and 1 Ta"}, "along_the_path": {"before": {"eV_against_the_top_on_the_structures_mesh": -0.7, "parting_C1–H3_Å": 1.14, "bonded": "C to 1 Si and 1 Ta; H to 1 Ta; C to 1 Si"}, "top": {"eV_against_the_top_on_the_structures_mesh": 0.0, "parting_C1–H3_Å": 1.78, "bonded": "C to 1 Si and 1 Ta; H to 1 Ta; C to 1 Si"}, "after": {"eV_against_the_top_on_the_structures_mesh": -0.31, "parting_C1–H3_Å": 2.61, "bonded": "C to 1 Si and 1 Ta; H to 1 Si and 1 Ta; C to 1 Si"}}, "at_the_top": {"bonds_to_the_slab_Å": {"C1–Si(s)": [1.88], "C1–Ta(s)": [2.47], "H3–Ta(s)": [1.85], "C4–Si(s)": [1.95]}, "own_bonds_Å": {"C1–H2": 1.1, "C1–C4": 1.53, "C4–H5": 1.1, "C4–H6": 1.1}, "bader_charge_e": -1.59, "bader_charges_e": {"C1": -0.88, "H2": 0.04, "H3": -0.23, "C4": -0.56, "H5": 0.02, "H6": 0.03}, "work_function_eV": {"clean": 4.94, "with_it": 4.66}, "d_band_centre_of_the_bonded_atoms_when_clean_eV": 0.61, "largest_move_of_a_slab_atom_Å": 0.09, "wavenumbers_cm-1": "852i 157 263 347 467 537 570 699 929 956 995 1064 1151 1383 1633 2936 2981 2994", "structure_Å": "C1 0.00 0.00 0.90; H2 -0.86 0.22 1.55; H3 -0.92 -1.48 0.54; C4 1.19 -0.68 1.56; H5 1.91 0.00 2.03; H6 0.85 -1.41 2.32; Ta(s) -0.44 -1.20 -1.22; Si(s) 0.43 1.34 -0.35; Si(s) 1.89 -1.67 0.04"}}, "notes": ["No barrier was sought between the gas and its adsorbed state."], "run_times": ["a search for a fragment's poses with the learned potential PET-MAD (93 atoms): 172 s on 16 vCPUs (AMD EPYC).", "a search for a step's saddles with the learned potential PET-MAD (93 atoms): 485 s on 16 vCPUs (Intel Xeon).", "rev-vdW-DF2 search for a saddle and its ends in our DFT code, with the learned potential PET-MAD choosing the steps (93 atoms): 1,216 s on 16 vCPUs (Intel Xeon).", "rev-vdW-DF2 relaxation of a slab in our DFT code (87 atoms): 36 s on 16 vCPUs (AMD EPYC).", "rev-vdW-DF2 single point on a slab in our DFT code, with a search for lower electronic states, 3 runs (87 to 93 atoms): 24 to 1,070 s each on 16 vCPUs (AMD EPYC, Intel Xeon).", "r²SCAN+rVV10 single point on a slab in our DFT code, with a search for lower electronic states, 2 runs (87 to 93 atoms): 109 to 249 s each on 16 vCPUs (AMD EPYC).", "optB88-vdW single point on a slab in our DFT code, with a search for lower electronic states, 2 runs (87 to 93 atoms): 45 to 73 s each on 16 vCPUs (AMD EPYC).", "RPBE single point on a slab in our DFT code, with a search for lower electronic states, 2 runs (87 to 93 atoms): 39 to 51 s each on 16 vCPUs (AMD EPYC).", "searches for saddles and their ends with a learned potential, and not DFT (93 atoms): 29 s on one shared H100.", "rev-vdW-DF2 force constants of an adsorbate by finite differences in our DFT code (93 atoms): 972 s on 16 vCPUs (Intel Xeon)."]}